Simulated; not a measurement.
{"series": "Ions by the loss of OMe from ReOₙ(OMe), in the gas", "what_changes": "the number of O ligands, n", "about": "These values are gathered from the members' own records, and the series may have further members that aren't given here. A pair of members is compared in the methods that have both. The methods disagree on it if two put it in opposite orders, each by more than any stated margin, and it's otherwise too close to tell if one is within that margin. Signs are counted likewise. A percentage is null where the mean size is within the margin. Agreement between methods doesn't show that they're right.", "quantities": [{"quantity": "the threshold at 0 K of dissociative attachment, with the electron on what is lost, in eV", "methods_and_checks": ["A threshold is the least energy that an electron has to bring for the parts at rest, with no barrier or resonance calculated, and a negative one means that the step gives out energy. Single points in PySCF, in a triple-zeta basis with diffuse functions (quadruple zeta for CCSD(T)), on ωB97X-D3(BJ) structures, with a shared spin–orbit shift and, unless the value is vertical, zero-point energy. A member may never have been made. Each ion has the lowest form that any start reached. Other isomers weren't searched for, and may lie lower. Thresholds of attachment aren't checked against measurements."], "members": [{"member": "e⁻ + Re(OMe) → Re + OCH3⁻", "ωB97M-V": 1.28, "PBE0-D3(BJ)": 1.42, "r²SCAN-D4": 1.59, "B2GP-PLYP-D3(BJ)": 1.38, "CCSD(T)": 1.18}, {"member": "e⁻ + ReO(OMe) → ReO + OCH3⁻", "note": "The methods disagree on the spin of ReO: the doublet is lower in r²SCAN-D4, by up to 0.04 eV. The relaxed ReO is taken as the quartet in every method. The methods disagree on the spin of ReO: the sextet is lower in PBE0-D3(BJ) and r²SCAN-D4, by up to 0.15 eV. The relaxed ReO is taken as the quartet in every method. Its own record has more doubts.", "ωB97M-V": 3.16, "PBE0-D3(BJ)": 3.21, "r²SCAN-D4": 3.31, "B2GP-PLYP-D3(BJ)": 3.3, "CCSD(T)": 3.09}, {"member": "e⁻ + ReO2(OMe) → ReO2 + OCH3⁻", "ωB97M-V": 3.35, "PBE0-D3(BJ)": 3.24, "r²SCAN-D4": 3.32, "B2GP-PLYP-D3(BJ)": 3.55, "CCSD(T)": 3.34}, {"member": "e⁻ + ReO3(OMe) → ReO3 + OCH3⁻", "ωB97M-V": 2.61, "PBE0-D3(BJ)": 2.73, "r²SCAN-D4": 2.84, "B2GP-PLYP-D3(BJ)": 2.89, "CCSD(T)": 2.66}], "agreement": {"margin": 0.05, "all methods": {"on_each_member's_sign": {"agree": 4, "disagree": 0}, "on_each_pair's_order": {"agree": 5, "disagree": 0, "too_close_to_tell": 1}}, "PBE0-D3(BJ) against ωB97M-V": {"on_each_member's_sign": {"agree": 4, "disagree": 0}, "on_each_pair's_order": {"agree": 5, "disagree": 0, "too_close_to_tell": 1}, "mean_difference": 0.05, "mean_absolute_difference_as_percent_of_the_mean_size": 4.0, "mean_absolute_difference_in_changes_between_members_as_percent_of_their_mean_size": 12.1}, "r²SCAN-D4 against ωB97M-V": {"on_each_member's_sign": {"agree": 4, "disagree": 0}, "on_each_pair's_order": {"agree": 5, "disagree": 0, "too_close_to_tell": 1}, "mean_difference": 0.165, "mean_absolute_difference_as_percent_of_the_mean_size": 6.9, "mean_absolute_difference_in_changes_between_members_as_percent_of_their_mean_size": 16.3}, "B2GP-PLYP-D3(BJ) against ωB97M-V": {"on_each_member's_sign": {"agree": 4, "disagree": 0}, "on_each_pair's_order": {"agree": 6, "disagree": 0}, "mean_difference": 0.18, "mean_absolute_difference_as_percent_of_the_mean_size": 6.9, "mean_absolute_difference_in_changes_between_members_as_percent_of_their_mean_size": 8.9}, "CCSD(T) against ωB97M-V": {"on_each_member's_sign": {"agree": 4, "disagree": 0}, "on_each_pair's_order": {"agree": 6, "disagree": 0}, "mean_difference": -0.0325, "mean_absolute_difference_as_percent_of_the_mean_size": 2.2, "mean_absolute_difference_in_changes_between_members_as_percent_of_their_mean_size": 7.5}}}, {"quantity": "the threshold at 0 K of dissociative ionisation, in eV", "methods_and_checks": ["A threshold is the least energy that an electron has to bring for the parts at rest, with no barrier or resonance calculated, and a negative one means that the step gives out energy. Single points in PySCF, in a triple-zeta basis with diffuse functions (quadruple zeta for CCSD(T)), on ωB97X-D3(BJ) structures, with a shared spin–orbit shift and, unless the value is vertical, zero-point energy. A member may never have been made. Each ion has the lowest form that any start reached. Other isomers weren't searched for, and may lie lower. The check that follows covers only the members that are marked as within it. On 16 measured thresholds of dissociative ionisation (of halomethanes, three hydrides and three carbonyls), ωB97M-V is off by a mean of 0.25 eV (2.1%), which passes the limit of 3% that was set beforehand, as do its trends."], "members": [{"member": "e⁻ + Re(OMe) → Re⁺ + OCH3 + 2 e⁻", "ωB97M-V": 10.71, "PBE0-D3(BJ)": 10.3, "r²SCAN-D4": 10.34, "B2GP-PLYP-D3(BJ)": 10.72, "CCSD(T)": 10.43}, {"member": "e⁻ + ReO(OMe) → ReO⁺ + OCH3 + 2 e⁻", "note": "The methods disagree on the spin of ReO⁺: the triplet is lower in B2GP-PLYP-D3(BJ), by up to 0.37 eV. The relaxed ReO⁺ is taken as the quintet in every method. The methods disagree on the spin of ReO⁺: the singlet is lower in B2GP-PLYP-D3(BJ), by up to 0.14 eV. The relaxed ReO⁺ is taken as the quintet in every method.", "ωB97M-V": 13.23, "PBE0-D3(BJ)": 12.9, "r²SCAN-D4": 13.0, "B2GP-PLYP-D3(BJ)": 13.54, "CCSD(T)": 13.09}, {"member": "e⁻ + ReO2(OMe) → ReO2⁺ + OCH3 + 2 e⁻", "note": "The singlet of ReO2⁺ lies too close to its triplet to be sure of its spin.", "ωB97M-V": 14.16, "PBE0-D3(BJ)": 13.92, "r²SCAN-D4": 13.88, "B2GP-PLYP-D3(BJ)": 14.01, "CCSD(T)": 14.07}, {"member": "e⁻ + ReO3(OMe) → ReO3⁺ + OCH3 + 2 e⁻", "ωB97M-V": 14.82, "PBE0-D3(BJ)": 14.71, "r²SCAN-D4": 14.7, "B2GP-PLYP-D3(BJ)": 14.6, "CCSD(T)": 14.6}], "agreement": {"margin": 0.05, "all methods": {"on_each_member's_sign": {"agree": 4, "disagree": 0}, "on_each_pair's_order": {"agree": 6, "disagree": 0}}, "PBE0-D3(BJ) against ωB97M-V": {"on_each_member's_sign": {"agree": 4, "disagree": 0}, "on_each_pair's_order": {"agree": 6, "disagree": 0}, "mean_difference": -0.272, "mean_absolute_difference_as_percent_of_the_mean_size": 2.1, "mean_absolute_difference_in_changes_between_members_as_percent_of_their_mean_size": 7.5}, "r²SCAN-D4 against ωB97M-V": {"on_each_member's_sign": {"agree": 4, "disagree": 0}, "on_each_pair's_order": {"agree": 6, "disagree": 0}, "mean_difference": -0.25, "mean_absolute_difference_as_percent_of_the_mean_size": 1.9, "mean_absolute_difference_in_changes_between_members_as_percent_of_their_mean_size": 6.0}, "B2GP-PLYP-D3(BJ) against ωB97M-V": {"on_each_member's_sign": {"agree": 4, "disagree": 0}, "on_each_pair's_order": {"agree": 6, "disagree": 0}, "mean_difference": -0.0125, "mean_absolute_difference_as_percent_of_the_mean_size": 1.3, "mean_absolute_difference_in_changes_between_members_as_percent_of_their_mean_size": 13.2}, "CCSD(T) against ωB97M-V": {"on_each_member's_sign": {"agree": 4, "disagree": 0}, "on_each_pair's_order": {"agree": 6, "disagree": 0}, "mean_difference": -0.183, "mean_absolute_difference_as_percent_of_the_mean_size": 1.4, "mean_absolute_difference_in_changes_between_members_as_percent_of_their_mean_size": 4.9}}}, {"quantity": "the threshold at 0 K of dissociative attachment, with the electron on what remains, in eV", "methods_and_checks": ["A threshold is the least energy that an electron has to bring for the parts at rest, with no barrier or resonance calculated, and a negative one means that the step gives out energy. Single points in PySCF, in a triple-zeta basis with diffuse functions (quadruple zeta for CCSD(T)), on ωB97X-D3(BJ) structures, with a shared spin–orbit shift and, unless the value is vertical, zero-point energy. A member may never have been made. Each ion has the lowest form that any start reached. Other isomers weren't searched for, and may lie lower. Thresholds of attachment aren't checked against measurements."], "members": [{"member": "e⁻ + ReO(OMe) → ReO⁻ + OCH3", "ωB97M-V": 3.0, "PBE0-D3(BJ)": 2.99, "r²SCAN-D4": 3.16, "B2GP-PLYP-D3(BJ)": 3.3, "CCSD(T)": 3.06}, {"member": "e⁻ + ReO2(OMe) → ReO2⁻ + OCH3", "ωB97M-V": 2.21, "PBE0-D3(BJ)": 2.26, "r²SCAN-D4": 2.43, "B2GP-PLYP-D3(BJ)": 2.6, "CCSD(T)": 2.42}, {"member": "e⁻ + ReO3(OMe) → ReO3⁻ + OCH3", "ωB97M-V": 0.45, "PBE0-D3(BJ)": 0.72, "r²SCAN-D4": 1.0, "B2GP-PLYP-D3(BJ)": 1.0, "CCSD(T)": 0.7}], "agreement": {"margin": 0.05, "all methods": {"on_each_member's_sign": {"agree": 3, "disagree": 0}, "on_each_pair's_order": {"agree": 3, "disagree": 0}}, "PBE0-D3(BJ) against ωB97M-V": {"on_each_member's_sign": {"agree": 3, "disagree": 0}, "on_each_pair's_order": {"agree": 3, "disagree": 0}, "mean_difference": 0.103, "mean_absolute_difference_as_percent_of_the_mean_size": 5.8, "mean_absolute_difference_in_changes_between_members_as_percent_of_their_mean_size": 11.0}, "r²SCAN-D4 against ωB97M-V": {"on_each_member's_sign": {"agree": 3, "disagree": 0}, "on_each_pair's_order": {"agree": 3, "disagree": 0}, "mean_difference": 0.31, "mean_absolute_difference_as_percent_of_the_mean_size": 16.4, "mean_absolute_difference_in_changes_between_members_as_percent_of_their_mean_size": 15.3}, "B2GP-PLYP-D3(BJ) against ωB97M-V": {"on_each_member's_sign": {"agree": 3, "disagree": 0}, "on_each_pair's_order": {"agree": 3, "disagree": 0}, "mean_difference": 0.413, "mean_absolute_difference_as_percent_of_the_mean_size": 21.9, "mean_absolute_difference_in_changes_between_members_as_percent_of_their_mean_size": 9.8}, "CCSD(T) against ωB97M-V": {"on_each_member's_sign": {"agree": 3, "disagree": 0}, "on_each_pair's_order": {"agree": 3, "disagree": 0}, "mean_difference": 0.173, "mean_absolute_difference_as_percent_of_the_mean_size": 9.2, "mean_absolute_difference_in_changes_between_members_as_percent_of_their_mean_size": 7.5}}}]}